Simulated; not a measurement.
{"formula": "Ca3P3N7", "space_group": "P2/c", "property": "large polarons", "method": {"name": "r²SCAN, by Fröhlich's model and Feynman's solution of it, from the band masses, the Born charges and the vibrations at Γ", "program": "dft", "known_error": "In our tests on six simple semiconductors and halides, the electrons' coupling lay within 20% of the value that follows from measurements in five (listed by Devreese, arXiv:cond-mat/0004497) and was half of it in CuCl (whose measured phonon we took from memory), and holes, edges of d or f bands and compounds of Pb, Bi or Po weren't tested."}, "notes": ["Masses are in electron masses, at the polar phonons' energy from each band edge, and α is the Fröhlich coupling. The model leaves out short-range forces, which can trap a carrier whatever its α.", "Here k is in the reciprocal vectors of the cell that is given.", "The remaining notes are on the crystal's structure and ground state.", "The gap in r²SCAN is typically 20 to 30% too narrow, by our tests."], "values": {"electron_frohlich_coupling": 3.31, "electron_polaron_binding_meV": 200, "electron_polaron_mass_m_e": 3.0, "hole_frohlich_coupling": 4.21, "hole_polaron_binding_meV": 255, "hole_polaron_mass_m_e": null, "mean_longitudinal_polar_phonon_meV": 58}, "structure": {"cell": {"a": 6.635, "b": 7.141, "c": 7.005, "beta": 104.67}, "sites": [["Ca", "2e", 0, 0.0276, 0.25], ["Ca", "4g", 0.2328, 0.4011, 0.935], ["P", "2f", 0.5, 0.1419, 0.25], ["P", "4g", 0.3197, 0.2102, 0.5754], ["N", "2f", 0.5, 0.6954, 0.25], ["N", "4g", 0.0969, 0.2886, 0.5728], ["N", "4g", 0.3192, 0.0196, 0.0976], ["N", "4g", 0.3791, 0.2805, 0.3684]], "relaxed_in": "r²SCAN", "starting_structure": "a guess, made by putting other elements into another crystal's structure, and relaxing or resizing it with learned potentials"}, "ground_state": {"method": "r²SCAN", "program": "dft", "energy_above_hull_meV_per_atom": 16, "magnetic_order": "none"}, "notes_on_the_results": {"notes": ["ε∞ is 4.34 and ε₀ is 17.3, and 1/ε∞ − 1/ε₀, as a mean over directions, is 0.173. The longitudinal polar modes that screen most lie between 23 and 146 meV. One mean stands for them only roughly.", "Electrons, at the zone-boundary point k = (0.5, 0.5, 0): the conductivity mass is 1.4, and α uses ⟨√m⟩² = 1.4. Summed over the polar modes, α is 3.31, and with a mean phonon of 58 meV the length √(ħ/2mω) is 6.9 Å. The polaron is bound by 200 meV, and its mass is 3.0. Another valley at a point near k = (0.11, 0, 0.46), 0.12 eV further from the gap, is left out.", "Holes, at a point near k = (0.06, 0.46, −0.46): the conductivity mass is 1.7, and α uses ⟨√m⟩² = 2.2. Summed over the polar modes, α is 4.21, and with a mean phonon of 57 meV the length √(ħ/2mω) is 5.5 Å. The polaron is bound by 255 meV, and its mass is 6.0. With the band's anisotropy, the coupling adds to the polaron's mass, to first order, as α = 5.23 would in a round band. By direction and band, the masses run from about 0.85 to 8.9 or more, so one mass stands for them only roughly. So heavy a carrier, with so short a length, may really be a small polaron, which this model doesn't describe. The band is no ellipsoid, and by a rough estimate its warping could change the polaron's mass by over a fifth. So the polaron's mass counts as no value.", "Each band within 0.12 eV of an edge is calculated out to 0.4 Å⁻¹ from it, and interpolated smoothly between the calculated directions. The conductivity mass is from the carriers' mean squared speed in those bands, by Boltzmann's weights. Their kT is set to two fifths of the phonons' energy, so that a parabolic band's current would be carried at that energy.", "For the coupling and the range of masses, a band is taken as a parabola in each direction, which understates α and the polaron's mass where it flattens further out. Where it doesn't reach the phonons' energy, the parabola is fitted where it comes nearest to that, and is rough. In the coupling, a split-off band counts by its Boltzmann factor at 300 K, or is left out if it's over 0.04 eV away and flat in some direction. A polaron's mass is the conductivity mass times the factor that Feynman's whole solution gives for the ellipsoid that best fits its band."]}, "run_times": {"this_property": ["r²SCAN DFPT Γ-point phonons, permittivity and Born charges with their ground state (26 atoms, 36 k-points, further k-points of its own for the field's response): 70 s on 16 vCPUs (Intel Xeon).", "r²SCAN single point with band energies, 2 runs (26 atoms, 36 k-points): 13 s (bands at 105 k-points) and 37 s (bands at 393 k-points) on 16 vCPUs.", "r²SCAN single point with band energies, 4 runs (26 atoms, 36 k-points): from 9 s (bands at 1 k-point) to 12 s (bands at 10 k-points) on 4 vCPUs (AMD EPYC), summing to 41 s.", "Together these used 35 vCPU-minutes."]}}